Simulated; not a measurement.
{"material": "amorphous Al₅₆Si₄₄ oxynitride with 50% N", "nominal_atomic_percent": {"Al": 23.57, "N": 28.96, "O": 28.96, "Si": 18.52}, "how_its_cells_were_made": "The learned potential PET-MAD-S 1.6 cooled 6 melts of about 101 atoms (starting temperature 3800 to 4200 K) at 83 to 92 K/ps, with its pressure corrected to DFT's, to 45% of their starting temperature, and then to 300 K in a few ps. VASP, in r²SCAN+rVV10 without spin, then relaxed each glass's atoms and volume at 0 K. Springs kept the hot anions from pairing. So fast a quench leaves more disorder than a real glass has, and the composition may really crystallise or unmix.", "cells": 6, "density": {"method": "The volume that VASP's r²SCAN+rVV10 gave after the learned potential's quench.", "known_error": "It was 4% from the measured density (root mean square) in 45 oxide glasses and dense films.", "g_per_cm3": 3.03}, "thermal_conductivity": {"method": "Calculated by the harmonic theory of Allen and Feldman, in r²SCAN+rVV10 without spin, by our plane-wave PAW DFT code. That relaxed each cell's atoms again at its volume, to 0.003 eV/Å, and found its force constants by perturbation theory, at 500 eV and Γ. They were interpolated to 4×4×4 wavevectors, with the long-ranged forces of the Born charges. A mode's diffusivity sums its couplings to the others by the heat flux, and we gave that sum's delta function a Gaussian's standard deviation of 1.6 to 1.7 meV, which is four spacings of the lower half of the modes. The modes have Bose–Einstein statistics, and the structure is frozen at every temperature. Anharmonicity, the long free paths of sound waves, any electrons' heat and a film's interfaces are left out.", "known_error": "It usually reads low, and it failed its check on films. For about 55 bulk oxide glasses at room temperature, it gave a median 0.8 of the measured value, and 0.65 to 1.1 for eight in ten. About a quarter of those were measured as diffusivities, which we multiplied by our own heat capacities. For 19 oxide and nitride films the median was 0.8 too, but that range was 0.5 to 1.6, and it predicted the changes between one laboratory's films no better than assuming none. In–Zn and In–Ga–Zn oxides read 0.45 to 0.75, and no oxide of Hf or Zr could be checked. Other temperatures are nearly unchecked, and the cold values can be much lower still, as Si₃N₄'s was at 100 K.", "numerical_tests": "In tests on three to fourteen oxide cells each, other k-points, a higher cutoff or HSE06 moved the value at 300 K by under 2%. Twice the atoms moved Al₂O₃'s by 2%, and SiO₂'s by −1 ± 8%. VASP's force constants, with our own sum, agreed within 3% in two cells.", "cautions": ["Some of these results are doubtful; see the notes after them."], "at_300_k_w_per_m_k": 1.36, "its_standard_error_over_the_cells": 0.02, "by_cell_at_300_k_w_per_m_k": {"1": 1.34, "2": 1.41, "3": 1.43, "4": 1.37, "5": 1.34, "6": 1.3}, "thermal_diffusivity_at_300_k_mm2_per_s": 0.607, "by_temperature_w_per_m_k": {"100 K": 0.519, "150 K": 0.827, "200 K": 1.06, "250 K": 1.24, "300 K": 1.36, "400 K": 1.53, "500 K": 1.63, "600 K": 1.7}, "notes_on_the_results": {"cautions": ["In every cell, halving or doubling the Gaussian changes the value at 100 K by 10 to 14%."]}}, "minimum_thermal_conductivity": {"method": "Cahill and Pohl's formula, for comparison, with the speeds of sound from Voigt's averages of VASP's r²SCAN+rVV10 elastic constants. For those a learned potential proposed how the ions follow a strain.", "known_error": "For about 75 oxides and nitrides, the value at 300 K was a median 1.0 times the measured one, and 0.7 to 1.6 for eight in ten. Such cells' Young's moduli average about a fifth under the measured ones, so the speeds are probably a tenth low.", "longitudinal_and_transverse_speeds_km_per_s": [8.87, 4.95], "at_300_k_w_per_m_k": 1.5, "at_high_temperature_w_per_m_k": 2.1}, "thermodynamics": {"method": "Our harmonic sums over the same r²SCAN+rVV10 modes of our DFT code, at constant volume.", "known_error": "They weren't checked against measurements. They leave out anharmonicity, expansion, the glass transition and the configurational entropy.", "heat_capacity_j_per_g_k": {"100 K": 0.199, "150 K": 0.363, "200 K": 0.511, "250 K": 0.637, "300 K": 0.741, "400 K": 0.891, "500 K": 0.987, "600 K": 1.05}, "vibrational_entropy_at_300_k_j_per_k_and_mole_of_atoms": 11.9, "zero_point_energy_mev_per_atom": 100.0}, "vibrations": {"method": "Our sums over the same harmonic r²SCAN+rVV10 modes and Allen–Feldman diffusivities of our DFT code, with the cells pooled. A participation ratio is 1 where all atoms share a mode's energy equally.", "known_error": "They weren't checked against measurements. In four cells of various glasses, VASP's wavenumbers agreed within about 5 cm⁻¹ (root mean square). So small a cell describes the lowest band poorly, and overstates a localised mode's participation ratio.", "columns": ["per cent of the modes", "their mean diffusivity in mm²/s", "per cent of the conductivity at 300 K", "their mean participation ratio at Γ", "per cent of the infrared intensity at Γ, by the Born charges of every cell"], "by_wavenumber_per_cm": {"0 to 100": [1.5, 1.955, 7.9, 0.27, 0.3], "100 to 200": [9.0, 0.877, 20.7, 0.46, 1.4], "200 to 300": [13.8, 0.715, 23.9, 0.47, 3.0], "300 to 400": [14.1, 0.642, 19.7, 0.48, 6.1], "400 to 500": [11.6, 0.526, 11.5, 0.47, 8.0], "500 to 600": [10.6, 0.437, 7.3, 0.42, 9.8], "600 to 700": [9.7, 0.319, 4.0, 0.36, 12.7], "700 to 800": [8.3, 0.225, 1.9, 0.26, 16.8], "800 to 900": [7.7, 0.218, 1.3, 0.21, 17.0], "900 to 1000": [6.7, 0.224, 0.9, 0.17, 12.4], "1000 to 1100": [4.9, 0.239, 0.6, 0.12, 8.3], "1100 to 1200": [2.0, 0.194, 0.1, 0.06, 4.0], "1200 to 1300": [0.2, 0.073, 0.0, 0.02, 0.2]}}, "dielectric_response": {"method": "Perturbation theory in r²SCAN+rVV10 by our DFT code, on a shifted 2×2×2 mesh, with the ions' part from the harmonic modes at Γ. One soft mode can dominate that part in a cell, so these are medians over every cell.", "known_error": "These weren't themselves checked against measurements. In 356 oxide cells both constants were a median 2% above those of a method in VASP, whose static constant erred by about 25% against measured oxides. That one was 1.6 to 1.8 times too high for five of nine films with much La or Zr, and only 0.4 to 0.6 of the four highest measured constants, those of Nb₂O₅, SrTa₂O₆, LaLuO₃ and a bismuth borate.", "electronic_dielectric_constant": 3.43, "static_dielectric_constant": 9.2, "mean_born_charges_e": {"Al": 2.78, "N": -2.3, "O": -1.97, "Si": 3.13}}, "run_times": ["r²SCAN+rVV10 relaxation, perturbation theory with a field and Allen–Feldman sums in our DFT code, 6 runs (100 to 102 atoms): 316 to 375 s each on 16 vCPUs (AMD EPYC)."]}